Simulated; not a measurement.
{"formula": "Mg2InVO6", "space_group": "R3", "property": "spontaneous polarisation and its reversal", "method": {"name": "r²SCAN, by the Berry phase along a path from a relaxed non-polar structure, at 0 K", "program": "The DFT code, with our own scripts for that structure, the path, the branch and the barrier", "known_error": "In our tests on 22 ferroelectric phases, the polarisation at 0 K was typically 28% from the one measured at finite temperature and usually too high, by half or more in all five with barriers under 5 meV per atom. At worst it was 6.6 times the measured one in SrBi₂Ta₂O₉ and 3.5 times in Sn₂P₂S₆, or 1.9 and 2.3 times other published values, which we took up only after seeing those misses. No measurement tests the barrier or the field."}, "notes": ["The polarisation is the change from the reference, a non-polar structure halfway to the reversed crystal, on the one branch that the Berry phase follows over 7 points of a path from there to the crystal, which are interpolated and not relaxed. It is the charge that this route carries, and one that moves other atoms, or turns whole molecules, can give another size or the opposite sign.", "The reference was relaxed with its symmetry held, and is given with its own axes, origin and order of sites.", "The shifts of the crystal's sites run from the reference to the crystal, and are measured from the mean of the O atoms.", "The ideal field comes from the path's steepest slope of the energy against the polarisation, with the whole crystal turning over at once. Real crystals switch at far lower fields, by moving the walls between domains, if they don't break down first.", "Of four far references that were found, DFT was given only the two that a learned potential, PET-OMat, chose after relaxing each itself. No value here is the potential's.", "References were sought only in the crystal's primitive cell. An antipolar order that needs a larger cell wasn't tried, and could lie far lower, even below the crystal.", "The remaining notes are on the crystal's structure and ground state.", "In our tests on thirteen oxides of pentavalent V, the gap in r²SCAN was from 13% narrower than the measured one to 30% wider, and more often wider."], "caution": "Some of these results are doubtful; see the notes after them.", "structure": {"cell": {"a": 5.16, "c": 13.819}, "sites": [["Mg", "3a", 0, 0, 0], ["Mg", "3a", 0, 0, 0.4955], ["In", "3a", 0, 0, 0.7158], ["V", "3a", 0, 0, 0.2069], ["O", "9b", 0.0104, 0.3711, 0.9304], ["O", "9b", 0.0117, 0.7209, 0.1054]], "relaxed_in": "r²SCAN", "starting_structure": "a calculated one from the Alexandria database"}, "values": {"spontaneous_polarisation_μC_per_cm2": 105, "switching_barrier_upper_bound_meV_per_atom": 88.4, "polar_well_depth_upper_bound_meV_per_atom": 70.3, "ideal_switching_field_upper_bound_MV_per_cm": 47.7, "its_components_along_the_axes_μC_per_cm2": {"c": 105}, "quanta_between_branches_μC_per_cm2": {"c": 208}, "shifts_along_the_polarisation_Å": {"Mg1": 0.32, "Mg2": 1.43, "In": 0.43, "V": 0.31, "O1": -0.07, "O2": 0.07}, "reference_band_gap_eV": 2.04, "reference_energy_above_the_crystal_meV_per_atom": 70.3, "reference_structure": {"space_group": "R-3", "cell": {"a": 5.281, "c": 13.337}, "sites": [["Mg", "6c", 0, 0, 0.2922], ["In", "3a", 0, 0, 0], ["V", "3b", 0, 0, 0.5], ["O", "18f", 0.0095, 0.2903, 0.5843]]}}, "ground_state": {"method": "r²SCAN", "program": "dft", "energy_above_hull_meV_per_atom": 102, "magnetic_order": "none"}, "notes_on_the_results": {"notes": ["The path has a hump, 55% of the way from the crystal to the reference. It may be far smaller or absent on a better path, and another route could be easier. Without the hump, the barrier would be the reference's own height.", "The path has a gap at every point that was calculated.", "Another reference, in space group R32, lies 242 meV per atom above the crystal. Its unrelaxed path's barrier is 242 meV per atom. By that route the polarisation would be 103 μC/cm² along −c, since other atoms end in other places, and so more or less charge is carried across the crystal.", "The search went on to far references, which take a large shear, or a shift of over 1.2 Å for some atom or 0.56 Å as a root mean square. Their paths' values are printed only for comparison, since a real crystal may well not switch by so long a route.", "A far one, in space group R32, lies 282 meV per atom above the crystal. Its unrelaxed path's barrier is 466 meV per atom, and it carries 105 μC/cm²."]}, "run_times": {"this_property": ["r²SCAN relaxation, 4 runs (10 atoms): from 11 s (108 k-points, 2 steps) to 37 s (108 k-points, 11 steps) on 4 vCPUs (Intel Xeon), summing to 83 s.", "r²SCAN relaxation, 2 runs (10 atoms): 7 s (160 k-points, 2 steps) and 20 s (108 k-points, 22 steps) on 16 vCPUs (Intel Xeon).", "r²SCAN single point, 3 runs (10 atoms): from 7 s (432 k-points) to 18 s (7×7×7 k-mesh) on 4 vCPUs, summing to 34 s.", "r²SCAN single point (10 atoms, 378 k-points): 13 s on 16 vCPUs (Intel Xeon).", "r²SCAN single point with band energies, 8 runs (10 atoms): from 4 s (98 k-points, bands at 18 k-points) to 25 s (98 k-points, bands at 91 k-points) on 4 vCPUs, summing to 1.8 min.", "r²SCAN single point with Berry-phase polarisation, 22 runs (10 atoms, 7×7×7 k-mesh): 7 to 24 s each on 4 vCPUs, summing to 5.3 min.", "The learned potential PET-OMat, screening of polarisation-switching paths (10 atoms, 4 paths): 26 s on 4 vCPUs (AMD EPYC).", "Together these used 49 vCPU-minutes."]}}